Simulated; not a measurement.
{"material": "amorphous Bi₆₃Pb₃₇ oxide", "nominal_atomic_percent": {"Bi": 27.21, "O": 56.8, "Pb": 15.98}, "how_its_cells_were_made": "The learned potential PET-MAD-S 1.6 cooled 6 melts of about 100 atoms (starting temperature 3700 to 4500 K) at 81 to 98 K/ps, with its pressure corrected to DFT's, to 45% of their starting temperature, and then to 300 K in a few ps. VASP, in r²SCAN+rVV10 without spin, then relaxed each glass's atoms and volume at 0 K. Springs kept the hot anions from pairing. So fast a quench leaves more disorder than a real glass has, and the composition may really crystallise or unmix.", "cell": "Number 6 of 6. One cell's values scatter about the glass's.", "atoms_in_the_cell": {"Bi": 28, "O": 58, "Pb": 16}, "structure": {"method": "A learned potential's quench, last relaxed in r²SCAN+rVV10 by our DFT code.", "cubic_cell_side_angstrom": 12.627, "positions_angstrom": {"Bi": [[12.51, 3.65, 11.17], [7.07, 12.02, 11.85], [11.03, 11.82, 9.26], [11.46, 4.9, 1.81], [10.49, 0.46, 3.34], [4.14, 10.85, 1.17], [2.37, 2.97, 7.3], [8.46, 2.5, 10.6], [6.18, 8.65, 11.98], [8.98, 5.75, 4.71], [1.44, 1.56, 1.06], [6.13, 3.89, 4.98], [6.31, 7.1, 3.12], [4.45, 0.91, 4.5], [4.25, 10.17, 5.16], [0.97, 6.02, 8.72], [10.77, 7.75, 7.51], [7.71, 0.89, 5.82], [9.14, 7.76, 1.35], [7.26, 2.21, 1.67], [5.38, 2.19, 8.8], [6.65, 5.61, 8.41], [4.1, 6.9, 6.62], [10.53, 9.68, 4.53], [1.69, 10.86, 11.19], [8.49, 8.8, 9.79], [1.97, 8.57, 2.57], [7.18, 10.95, 3.43]], "O": [[6.05, 9.28, 4.55], [11.78, 5.93, 6.73], [2.33, 2.41, 2.76], [10.11, 11.38, 2.24], [8.67, 1.72, 12.59], [7.37, 6.69, 1.0], [5.36, 2.58, 3.38], [6.49, 1.55, 10.88], [0.05, 9.7, 3.35], [3.95, 8.72, 1.32], [6.21, 12.1, 5.07], [2.09, 10.39, 9.25], [1.38, 8.97, 12.13], [8.39, 4.38, 11.65], [9.55, 7.67, 5.63], [4.53, 8.91, 6.93], [11.29, 5.05, 12.02], [5.72, 3.29, 0.65], [12.47, 4.52, 3.7], [9.06, 4.82, 8.53], [8.34, 0.52, 3.83], [11.81, 4.78, 9.31], [1.25, 6.27, 10.84], [4.27, 3.68, 7.58], [0.17, 0.12, 2.34], [10.95, 2.33, 10.78], [7.99, 3.04, 5.31], [2.11, 7.22, 7.07], [6.34, 0.43, 1.06], [3.71, 2.27, 10.05], [7.08, 6.81, 5.15], [0.07, 7.9, 8.67], [6.76, 9.93, 10.24], [7.2, 5.03, 3.34], [12.31, 11.48, 10.91], [9.9, 6.35, 2.89], [6.32, 10.32, 0.59], [11.29, 11.81, 4.8], [8.55, 10.46, 5.17], [5.73, 1.82, 5.97], [3.03, 8.63, 4.39], [4.67, 6.5, 8.58], [9.56, 12.53, 10.52], [12.47, 2.85, 0.81], [10.22, 9.94, 9.16], [11.66, 9.25, 6.36], [7.19, 6.67, 10.1], [7.93, 8.5, 2.87], [0.03, 6.54, 1.36], [2.77, 3.44, 0.14], [8.49, 8.76, 11.89], [2.79, 1.59, 5.82], [2.12, 10.64, 2.18], [1.73, 4.25, 5.73], [4.13, 9.29, 11.04], [5.07, 11.96, 11.11], [6.26, 3.93, 9.62], [4.84, 11.14, 3.08]], "Pb": [[3.35, 4.38, 10.84], [12.08, 10.7, 1.35], [9.68, 5.82, 10.45], [1.02, 11.58, 4.13], [10.76, 3.97, 7.53], [0.75, 2.62, 4.41], [6.43, 5.24, 12.04], [0.65, 6.16, 5.02], [10.68, 0.71, 12.32], [1.33, 9.38, 7.34], [4.51, 1.34, 12.11], [12.25, 7.4, 11.94], [4.64, 10.55, 9.29], [3.11, 7.59, 11.98], [3.88, 4.04, 1.97], [7.47, 8.81, 6.28]]}}, "density": {"method": "The volume that VASP's r²SCAN+rVV10 gave after the learned potential's quench.", "known_error": "It was 4% from the measured density (root mean square) in 45 oxide glasses and dense films.", "g_per_cm3": 8.33}, "thermal_conductivity": {"method": "Calculated by the harmonic theory of Allen and Feldman, in r²SCAN+rVV10 without spin, by our plane-wave PAW DFT code. That relaxed the cell's atoms again at its volume, to 0.003 eV/Å, and found its force constants by perturbation theory, at 500 eV and Γ. They were interpolated to 4×4×4 wavevectors, with the long-ranged forces of the Born charges. A mode's diffusivity sums its couplings to the others by the heat flux, and we gave that sum's delta function a Gaussian's standard deviation of 0.62 meV, which is four spacings of the lower half of the modes. The modes have Bose–Einstein statistics, and the structure is frozen at every temperature. Anharmonicity, the long free paths of sound waves, any electrons' heat and a film's interfaces are left out.", "known_error": "It usually reads low, and it failed its check on films. For about 55 bulk oxide glasses at room temperature, it gave a median 0.8 of the measured value, and 0.65 to 1.1 for eight in ten. About a quarter of those were measured as diffusivities, which we multiplied by our own heat capacities. For 19 oxide and nitride films the median was 0.8 too, but that range was 0.5 to 1.6, and it predicted the changes between one laboratory's films no better than assuming none. In–Zn and In–Ga–Zn oxides read 0.45 to 0.75, and no oxide of Hf or Zr could be checked. Other temperatures are nearly unchecked, and the cold values can be much lower still, as Si₃N₄'s was at 100 K.", "at_300_k_w_per_m_k": 0.38, "along_x_y_and_z_at_300_k_w_per_m_k": [0.438, 0.376, 0.327], "by_temperature_w_per_m_k": {"100 K": 0.222, "150 K": 0.286, "200 K": 0.33, "250 K": 0.36, "300 K": 0.38, "400 K": 0.404, "500 K": 0.417, "600 K": 0.424}}, "dielectric_response": {"method": "Perturbation theory in r²SCAN+rVV10 by our DFT code, on a shifted 2×2×2 mesh, with the ions' part from the harmonic modes at Γ. One soft mode can dominate that part in a cell.", "known_error": "These weren't themselves checked against measurements. In 356 oxide cells both constants were a median 2% above those of a method in VASP, whose static constant erred by about 25% against measured oxides. That one was 1.6 to 1.8 times too high for five of nine films with much La or Zr, and only 0.4 to 0.6 of the four highest measured constants, those of Nb₂O₅, SrTa₂O₆, LaLuO₃ and a bismuth borate.", "electronic_dielectric_constant": 5.34, "static_dielectric_constant": 24.0, "mean_born_charges_e": {"Bi": 3.66, "O": -2.56, "Pb": 2.86}}, "run_times": ["r²SCAN+rVV10 relaxation, perturbation theory with a field and Allen–Feldman sums in our DFT code (102 atoms): 1,513 s on 16 vCPUs (AMD EPYC)."]}